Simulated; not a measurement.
{"formula": "C20H14N4O4", "space_group": "P-1", "property": "Bader charges", "method": {"name": "r²SCAN+rVV10, with Bader's analysis of the density", "program": "our DFT code", "known_error": "In our tests on over 100 crystals, our DFT code's and VASP's mean charges of an element differed by 0.01 e in the median, and by about 0.3 e at most, in perchlorates, where our DFT code's match a calculation with all the electrons."}, "notes": ["Sites are numbered by element in the order of the structure's list, and are given only where an element's atoms differ by 0.05 e or more.", "A Bader charge is not an oxidation state: in a salt it's usually smaller, and in an alloy it also counts how the atoms share the space.", "Our own script averages the atoms' charges, and gives any maximum of the density on a bond between two like atoms of a non-metal or metalloid to those atoms."], "caution": "The crystal's structure or ground state is in some doubt; see the notes after the results.", "structure": {"cell": {"a": 6.827, "b": 7.191, "c": 8.811, "alpha": 73.18, "beta": 83.56, "gamma": 90.08}, "sites": [["C", "2i", 0.0297, 0.4008, 0.3842], ["C", "2i", 0.1434, 0.4983, 0.6009], ["C", "2i", 0.1404, 0.1475, 0.2898], ["C", "2i", 0.1739, 0.4014, 0.486], ["C", "2i", 0.1896, 0.1622, 0.0021], ["C", "2i", 0.1919, 0.0576, 0.1632], ["C", "2i", 0.2454, 0.0742, 0.8849], ["C", "2i", 0.2485, 0.864, 0.2045], ["C", "2i", 0.302, 0.8818, 0.9295], ["C", "2i", 0.3024, 0.7735, 0.088], ["H", "2i", 0.1466, 0.3124, 0.9714], ["H", "2i", 0.1767, 0.0667, 0.409], ["H", "2i", 0.2551, 0.5026, 0.6783], ["H", "2i", 0.2475, 0.1512, 0.7598], ["H", "2i", 0.2512, 0.7852, 0.3294], ["H", "2i", 0.3118, 0.3301, 0.4704], ["H", "2i", 0.3477, 0.6245, 0.1172], ["O", "2i", 0.3805, 0.894, 0.6645], ["O", "2i", 0.4198, 0.6238, 0.8451], ["N", "2i", 0.0571, 0.3114, 0.2633], ["N", "2i", 0.3707, 0.7938, 0.8044]], "relaxed_in": "r²SCAN+rVV10", "starting_structure": "a measured one from the Crystallography Open Database"}, "values": {"mean_charges_e": {"C": 0.12, "H": 0.1, "O": -0.5, "N": -0.47}, "charges_of_unlike_sites_e": {"C1": 0.42, "C2": -0.04, "C3": 0.72, "C4": -0.06, "C5": 0.0, "C6": -0.02, "C7": 0.01, "C8": -0.02, "C9": 0.22, "C10": 0.02, "H1": 0.11, "H2": 0.07, "H3": 0.1, "H4": 0.11, "H5": 0.08, "H6": 0.08, "H7": 0.14, "N1": -1.29, "N2": 0.36}, "mean_basin_volumes_Å3": {"C": 10.0, "H": 6.2, "O": 16.9, "N": 11.6}}, "ground_state": {"method": "r²SCAN+rVV10", "program": "our DFT code", "energy_above_hull_meV_per_atom": 394, "magnetic_order": "none"}, "notes_on_the_results": {"notes": ["The basins leave out 2% of the cell, where the density is under 0.001 electrons per bohr³.", "The remaining notes are on the crystal's structure and ground state.", "In our tests on crystals of molecules, so narrow a gap in r²SCAN+rVV10 was typically 25 to 40% narrower than HSE06's, which may itself be too narrow."]}, "run_times": {"this_property": ["Our DFT code, r²SCAN+rVV10 single point with Bader charges (42 atoms, 120 k-points): 37 s on 16 vCPUs (Intel Xeon)."]}}